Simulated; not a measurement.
{"formula": "V3Mn4Ge", "space_group": "Pmmm", "property": "magnetic moments under pressure", "method": {"name": "r²SCAN, from cells of slightly less and more volume with the shape and atoms relaxed, at 0 K", "program": "dft", "known_error": "In our tests of r²SCAN on three strongly magnetic metals, the net moment's fall with pressure was within 12% of the measured one in two of them, but three times too small in YFe₂, and in 29 crystals whose d ln m/d ln V was 1 or more, another meta-GGA found no magnetic order in half, and typically differed by a factor of two in the rest."}, "notes": ["r²SCAN can give V, Cr or Mn moments that are too large, or that the real metal lacks, and may then make it far too soft. In one test, on ten metals in which a third or more of the atoms were of those elements and had at least 1 μB, three bulk moduli were 24 to 43% below the measured ones, and the rest within 18%.", "The remaining notes are on the crystal's structure and ground state.", "r²SCAN can give a metal moments that are too large, or that the real one lacks, and can choose the wrong order.", "r²SCAN's large moments on V or Mn made several metals' volumes over 5% too large in our tests."], "values": {"log_moment_slope_with_log_volume": 1.18, "hydrostatic_bulk_modulus_GPa": 103}, "structure": {"cell": {"a": 3.114, "b": 4.195, "c": 8.416}, "sites": [["V", "1a", 0, 0, 0], ["V", "2r", 0, 0.5, 0.2568], ["Mn", "1f", 0.5, 0.5, 0], ["Mn", "1h", 0.5, 0.5, 0.5], ["Mn", "2s", 0.5, 0, 0.2464], ["Ge", "1c", 0, 0, 0.5]], "relaxed_in": "r²SCAN", "starting_structure": "a calculated one from the Alexandria database"}, "ground_state": {"method": "r²SCAN", "program": "dft", "energy_above_hull_meV_per_atom": 0, "magnetic_order": "ferrimagnetic"}, "notes_on_the_results": {"notes": ["With 2% less and more volume (steps of 0.02 in ln V), and the shape and atoms relaxed, in the same magnetic order, the pressure changes by +2.16 and −1.96 GPa, which is a bulk modulus of 103 GPa. Each 1% of volume changes a by 0.35%, b by 0.33% and c by 0.32%.", "The integral of the spin density's size, which is 2.58 μB per atom, changes by −2.41% when squeezed and by +2.32% when stretched, so d ln m/d ln V is 1.18. The net moment changes by −0.024 and +0.027 μB per formula unit."]}, "run_times": {"this_property": ["r²SCAN relaxation in a fixed cell, 6 runs (8 atoms, 792 k-points, spin-polarised): from 11 s (2 steps) to 47 s (3 steps) on 16 vCPUs, summing to 2.8 min."]}}